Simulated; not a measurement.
{"formula": "KMo5O13", "space_group": "P2_1", "property": "Bader charges", "method": {"name": "r²SCAN+U (U = 2.7 eV on Mo), with Bader's analysis of the density", "program": "our DFT code", "known_error": "In our tests on over 100 crystals, our DFT code's and VASP's mean charges of an element differed by 0.01 e in the median, and by about 0.3 e at most, in perchlorates, where our DFT code's match a calculation with all the electrons."}, "notes": ["Sites are numbered by element in the order of the structure's list, and are given only where an element's atoms differ by 0.05 e or more.", "A Bader charge is not an oxidation state: in a salt it's usually smaller, and in an alloy it also counts how the atoms share the space.", "Our own script averages the atoms' charges, and gives any maximum of the density on a bond between two like atoms of a non-metal or metalloid to those atoms.", "The remaining notes are on the crystal's structure and ground state.", "The gap in r²SCAN+U may be too narrow, but a U on Mo or W can also open a gap in a crystal that is really a metal.", "r²SCAN+U can choose the wrong magnetic order, or give one to a crystal that really has none.", "With a U, an order of the d orbitals can distort a crystal far more than it really does."], "caution": "The crystal's structure or ground state is in some doubt; see the notes after the results.", "structure": {"cell": {"a": 5.576, "b": 16.884, "c": 5.611, "beta": 107.46}, "sites": [["K", "2a", 0.1301, 0, 0.3578], ["Mo", "2a", 0.014, 0.7497, 0.4846], ["Mo", "2a", 0.2262, 0.3818, 0.2715], ["Mo", "2a", 0.2422, 0.6055, 0.2632], ["Mo", "2a", 0.3752, 0.18, 0.1215], ["Mo", "2a", 0.3959, 0.8216, 0.1076], ["O", "2a", 0.0001, 0.3588, 0.4915], ["O", "2a", 0.0179, 0.6407, 0.4837], ["O", "2a", 0.0694, 0.1189, 0.9936], ["O", "2a", 0.0701, 0.878, 0.9923], ["O", "2a", 0.2036, 0.5, 0.2923], ["O", "2a", 0.2159, 0.2596, 0.2846], ["O", "2a", 0.2346, 0.741, 0.2643], ["O", "2a", 0.2991, 0.2514, 0.8105], ["O", "2a", 0.3159, 0.7499, 0.7991], ["O", "2a", 0.4298, 0.6105, 0.0523], ["O", "2a", 0.4481, 0.3885, 0.0577], ["O", "2a", 0.4889, 0.3781, 0.5715], ["O", "2a", 0.4967, 0.6184, 0.5549]], "relaxed_in": "r²SCAN+U (U = 2.7 eV on Mo)", "starting_structure": "a measured one from the Crystallography Open Database"}, "values": {"mean_charges_e": {"K": 0.9, "Mo": 2.68, "O": -1.1}, "charges_of_unlike_sites_e": {"Mo1": 2.72, "Mo2": 2.67, "Mo3": 2.84, "Mo4": 2.49, "Mo5": 2.68, "O1": -1.08, "O2": -1.08, "O3": -1.09, "O4": -1.07, "O5": -1.08, "O6": -1.17, "O7": -1.17, "O8": -1.17, "O9": -1.17, "O10": -1.03, "O11": -1.04, "O12": -1.07, "O13": -1.06}, "mean_basin_volumes_Å3": {"K": 20.4, "Mo": 9.6, "O": 13.7}}, "ground_state": {"method": "r²SCAN+U", "program": "our DFT code", "energy_above_hull_meV_per_atom": 49, "magnetic_order": "ferromagnetic"}, "notes_on_the_results": {"notes": ["The basins leave out 2% of the cell, where the density is under 0.001 electrons per bohr³.", "The remaining notes are on the crystal's structure and ground state.", "The crystal's relaxation began in space group Cmcm with 38 atoms in the primitive cell, and didn't keep that symmetry.", "The gap depends on the magnetic order: on the k-points of the final runs in r²SCAN+U, an order with opposed spins at +18.0 meV per magnetic atom has a gap about 0.5 eV wider than the given order's.", "A U works against bonds between atoms of Mo or W, and favours moments in their place. In this crystal, atoms of Mo or W have moments, and their polyhedra share edges or faces. Not all such neighbours really bond. But if these do, their moments, their couplings and the gap may be false, and a form with shorter bonds may be more stable. An oxide may also seem much more stable than it is: of 36 with such moments, the U lowered the energy above the hull in 28, and by over 100 meV per atom in 11."]}, "run_times": {"this_property": ["Our DFT code, r²SCAN+U single point with Bader charges (76 atoms, 64 k-points, spin-polarised): 7.5 min on 32 vCPUs (AMD EPYC)."]}}